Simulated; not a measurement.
{"formula": "Ga2AsP", "space_group": "I-42d", "property": "doping limits", "method": {"name": "r²SCAN supercells of the charged native defects, at one k-point, corrected for their size, and set against HSE06's band edges", "program": "VASP 6.6.1, with our DFT code for the band edges and the permittivity, and pydefect 0.10.1 for the correction", "known_error": "Where two crystals' limits differed by 0.75 eV or more, the one with the lower value had reached the higher measured carrier density in 26 of 26 p-type pairs, mostly against three oxides, and 36 of 47 n-type ones, and in wide gaps the limits can be too hopeful by 0.7 eV or more."}, "notes": ["The limits are from vacancies of Ga, As and P; interstitial Ga, As and P; the antisites P on Ga, As on Ga, Ga on P and Ga on As. Net charges are in brackets, with any spin. With its electrons paired, each is taken at its usual charges, or, if it has none, at growing charges of both signs, up to one that is too great for it, and beyond 4 only as far as its ions' full charges lead. Unpaired electrons are tried where one of those states has a level for them. A listed state needn't be the defect's stable one anywhere in the gap, and at a high charge may include carriers that the host traps beside it. The supercell has 48 atoms, and its images lie 10.4 Å apart. There, at one mean-value k-point, away from Γ, VASP relaxed 79 defect structures with PBEsol, and then, with r²SCAN, each defect's best at each charge that it held. A relaxation stops, often at its first step in the second functional, once it is predicted to gain under 4 meV more in the first or 8 meV in the second, and that gain is counted. One that runs out of steps may have up to 50 meV left. The size correction (after Kumagai and Oba) uses a static permittivity of 12.3 to 12.4 by axis.", "A limit is the Fermi level at which the first of these native defects costs nothing, and says nothing of whether a dopant dissolves or is shallow.", "The remaining notes are on the crystal's structure and ground state.", "The gap in r²SCAN is typically 20 to 30% too narrow, by our tests."], "structure": {"cell": {"a": 5.558, "c": 11.104}, "sites": [["Ga", "8d", 0.2621, 0.25, 0.125], ["As", "4a", 0, 0, 0], ["P", "4b", 0, 0, 0.5]], "relaxed_in": "r²SCAN", "starting_structure": "a calculated one from the Alexandria database"}, "values": {"host_band_gap_eV": 2.05, "p_type_limit_above_valence_band_eV": -0.74, "n_type_limit_below_conduction_band_eV": 0.03, "growth_for_these_limits": "the best for each doping"}, "ground_state": {"method": "r²SCAN", "program": "our DFT code", "energy_above_hull_meV_per_atom": 3, "magnetic_order": "none"}, "notes_on_the_results": {"notes": ["Aligned by the mean electrostatic potential, HSE06's valence-band top lies 0.20 eV below r²SCAN's, and its conduction-band bottom 0.22 eV above r²SCAN's, whose gap is 1.63 eV with the supercell's settings. The chemical potentials are bounded by the crystal's competing phases, calculated in our DFT code with r²SCAN at 0 K. Any lower form of its own formula is ignored. These energies put the crystal 3 meV per atom above its competing phases of other formulas, which is within the functional's error, so it is taken as level with them, which narrows the chemical potentials' range or fixes them.", "p-type limit: −0.74 eV, counted from the valence-band top into the gap, and so inside the band. Only with the Fermi level there would the P vacancy (3+) and As on Ga (2+) cost nothing. This is with chemical potentials, counted from the elements at 0 K, of −0.37 eV for Ga, −0.53 eV for As and −0.68 eV for P, in equilibrium with solid GaAs from the Materials Project and solid GaP from the Materials Project.", "In that growth, with the Fermi level at the valence-band top, the formation energies, in the order in which the donors would pin it, are 2.22 eV for the P vacancy (3+), 1.48 eV for As on Ga (2+), 1.50 eV for P on Ga (2+), 2.25 eV for the As vacancy (3+), 2.84 eV for interstitial Ga (3+), 2.27 eV for the P vacancy (2+, spin 1/2), 2.33 eV for the As vacancy (2+, spin 1/2), 2.40 eV for interstitial Ga (2+, spin 1/2), 4.05 eV for interstitial P (3+), 4.08 eV for interstitial As (3+), 1.94 eV for As on Ga (+, spin 1/2), 3.95 eV for interstitial P (2+, spin 1/2), 4.04 eV for interstitial As (2+, spin 1/2), 2.20 eV for the P vacancy (+), 2.23 eV for P on Ga (+, spin 1/2), 2.32 eV for the As vacancy (+), 2.59 eV for interstitial Ga (+), 3.33 eV for interstitial P (+) and 3.55 eV for interstitial As (+). Where a defect costs more at a greater charge, by these energies it never takes that charge with the Fermi level in the gap. Around the P vacancy (3+), its 4 nearest Ga (at first 2.37 Å away) move about 0.5 Å outwards.", "n-type limit: 0.03 eV, counted from the conduction-band bottom into the gap. With the Fermi level there, the Ga vacancy (3−) and Ga on As (2−) cost nothing. By HSE06's edges that is too near the edge to tell whether n-type doping is hindered. This is with chemical potentials, counted from the elements at 0 K, of −0.35 eV for Ga, −0.56 eV for As and −0.70 eV for P, in equilibrium with solid GaAs from the Materials Project and solid GaP from the Materials Project.", "In that growth, with the Fermi level at the conduction-band bottom, the formation energies, in the order in which the acceptors would pin it, are −0.09 eV for the Ga vacancy (3−), −0.06 eV for Ga on As (2−), 0.12 eV for Ga on P (2−), 1.13 eV for the P vacancy (3−), 1.51 eV for the P vacancy (4−, spin 1/2), 1.75 eV for the As vacancy (4−, spin 1/2), 1.50 eV for the As vacancy (3−), 1.03 eV for the Ga vacancy (2−, spin 1/2), 1.39 eV for the P vacancy (2−, spin 1/2), 1.70 eV for the As vacancy (2−, spin 1/2), 0.92 eV for Ga on As (−, spin 1/2), 0.96 eV for Ga on P (−, spin 1/2), 4.92 eV for interstitial P (3−), 1.66 eV for the P vacancy (−), 5.30 eV for interstitial As (3−), 2.09 eV for the As vacancy (−), 4.40 eV for interstitial As (2−, spin 1/2), 3.08 eV for interstitial P (−) and 3.47 eV for interstitial As (−). Where a defect costs more at a greater charge, by these energies it never takes that charge with the Fermi level in the gap. Around the Ga vacancy (3−), its 2 nearest P (at first 2.37 Å away) move about 0.15 Å inwards, and its 2 nearest As (at first 2.45 Å away) move about 0.25 Å inwards.", "Interstitial P (2−) is left out, since it doesn't hold that charge here, and gives electrons to the conduction band or to distant atoms. Whether a defect holds a charge was tested only in PBEsol or r²SCAN, so a state that is left out might be held with the Fermi level between r²SCAN's band edge and HSE06's. The n-type limit lies beyond r²SCAN's own band edge, so such a state could pin the Fermi level sooner. A hole or an electron in a wide orbital that is made of a band's own states is taken to move with that band's edge from r²SCAN to HSE06. The formation energies above include that change, which is 0.41 eV for interstitial Ga (3+), 0.20 eV for the Ga vacancy (2−, spin 1/2), 0.44 eV for interstitial As (3−) and 0.22 eV for interstitial As (2−, spin 1/2). Far inside a band, a charge state that wasn't calculated can form first. So may one that the defect doesn't hold at the band's edge. Such a limit can therefore be too hopeful, by up to about 1 eV.", "The remaining notes are on the crystal's structure and ground state.", "An estimate puts this formula's other structure higher. It rests on a stored DFT result in our DFT code's r²SCAN+rVV10, shifted by a fit to the scale of our DFT code's r²SCAN. Only the shift depends on a structure that a learned potential relaxed."]}, "run_times": {"this_property": ["Our DFT code, r²SCAN single point (8 atoms, 75 k-points): 8 s on 4 vCPUs (Intel Xeon).", "Our DFT code, HSE06 single point with band energies (8 atoms, 75 k-points, bands at 3 k-points): 26 s on 16 vCPUs (AMD EPYC).", "Our DFT code, r²SCAN single point with band energies (8 atoms, 147 k-points, bands at 4 k-points): 10 s on 4 vCPUs (Intel Xeon).", "Our DFT code, r²SCAN DFPT Γ-point phonons, permittivity and Born charges with their ground state (8 atoms, 5×5×5 k-mesh, 8×8×8 k-mesh for the density and further k-points of its own for the field's response): 42 s on 16 vCPUs (AMD EPYC).", "pydefect, finite-size charge corrections, 117 runs: 1 to 5 s each on 4 vCPUs, summing to 4.8 min.", "Its runs, timed or not, include those on the perfect crystal, and any on an element, but not those behind its hull of competing phases."]}}